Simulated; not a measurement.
{"formula": "ZrPdPtAl", "space_group": "F-43m", "property": "Bader charges", "method": {"name": "r²SCAN, with Bader's analysis of the density", "program": "our DFT code", "known_error": "In our tests on over 100 crystals, our DFT code's and VASP's mean charges of an element differed by 0.01 e in the median, and by about 0.3 e at most, in perchlorates, where our DFT code's match a calculation with all the electrons."}, "notes": ["A Bader charge is not an oxidation state: in a salt it's usually smaller, and in an alloy it also counts how the atoms share the space.", "Our own script averages the atoms' charges, and gives any maximum of the density on a bond between two like atoms of a non-metal or metalloid to those atoms.", "Electrons between the atoms, as in an electride, count as an atom's unless the density has a maximum there.", "The values leave out spin–orbit coupling."], "values": {"mean_charges_e": {"Zr": 1.8, "Pd": -1.14, "Pt": -2.12, "Al": 1.46}, "mean_basin_volumes_Å3": {"Zr": 12.4, "Pd": 19.9, "Pt": 25.2, "Al": 8.9}}, "structure": {"cell": {"a": 6.432}, "sites": [["Zr", "4a", 0, 0, 0], ["Pd", "4c", 0.25, 0.25, 0.25], ["Pt", "4d", 0.75, 0.75, 0.75], ["Al", "4b", 0.5, 0.5, 0.5]], "relaxed_in": "r²SCAN", "starting_structure": "a calculated one from the Open Quantum Materials Database"}, "ground_state": {"method": "r²SCAN", "program": "our DFT code", "energy_above_hull_meV_per_atom": 88, "magnetic_order": "none"}, "run_times": {"this_property": ["Our DFT code, r²SCAN single point with Bader charges (4 atoms, 15×15×15 k-mesh): 17 s on 4 vCPUs (Intel Xeon)."]}}